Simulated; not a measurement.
{"formula": "Y2Te", "space_group": "C2/m", "property": "relaxed structure and formation energy", "method": {"name": "r²SCAN+rVV10", "program": "dft", "known_error": "On compounds with a large volume per atom in our tests, it missed measured formation enthalpies by 0.06 eV per atom and volumes by 1.7% on average. Its competing phases and elements may have used any of our builds. Put on one zero, their energies agreed within 0.13 meV per atom in nine of ten, but about one magnetic run in fifty ended in another state."}, "notes": ["The values with spin–orbit coupling rest on a further run, with no atom moved and the spins started along c. All the others leave it out.", "The hull is built from a list of measured and predicted phases of these elements, in the same method. Most of those were relaxed by a learned potential and then loosely by DFT, which in a few left the potential's cell as it was.", "In our tests the cohesive energies of 22 transition metals missed by 0.4 eV per atom on average, and a compound carries its elements' errors in proportion.", "The states at the Fermi level are averaged over about 0.1 eV.", "A label such as Y1 counts that element's sites, in the structure's order.", "The formation energy is relative to hcp Y (ferromagnetic in r²SCAN+rVV10, unlike the real metal; the moments lower that metal by about 40 meV per Y atom) and trigonal Te.", "r²SCAN+rVV10 can give a metal moments that are too large, or that the real one lacks, and can choose the wrong order."], "values": {"formation_energy_eV_per_atom": -1.03, "energy_above_hull_meV_per_atom": 41, "cohesive_energy_eV_per_atom": 4.76, "band_gap_eV": 0.0, "states_at_fermi_level_per_eV_per_atom": 0.63, "unenhanced_sommerfeld_coefficient_mJ_per_K2_per_mol_of_atoms": 1.47, "density_g_per_cm3": 5.8, "volume_Å3_per_atom": 29.15, "magnetic_order": "antiferromagnetic", "kind_of_order_is_decided_in_this_method": true, "net_moment_μB_per_formula_unit": 0.0, "formation_energy_with_spin_orbit_eV_per_atom": -1.024, "band_gap_with_spin_orbit_eV": 0.0, "states_at_fermi_level_with_spin_orbit_per_eV_per_atom": 0.63, "dimensions_of_bonding": 3, "is_polar": false, "nearest_neighbours_Å": {"Y–Te": 3.11, "Y–Y": 3.14}, "neighbours": {"Y1": "6 Y at 3.14 to 3.68 Å and 4 Te (2 at 3.19 and 2 at 3.24 Å)", "Y2": "4 Te (2 at 3.11, 1 at 3.20 and 1 at 3.31 Å) and 8 Y at 3.61 to 3.97 Å", "Te": "8 Y at 3.11 to 3.31 Å"}, "lowest_mixture_of_other_formulas": [{"formula": "Y8Te3", "space_group": "C2/m", "share_of_atoms": 0.524, "formation_energy_eV_per_atom": -0.882, "structure_is_from": "the Materials Project"}, {"formula": "Y3Te2", "space_group": "Pnma", "share_of_atoms": 0.476, "formation_energy_eV_per_atom": -1.281, "structure_is_from": "Alexandria"}], "energy_above_that_mixture_meV_per_atom": 41}, "structure": {"cell": {"a": 14.874, "b": 3.969, "c": 6.361, "beta": 111.37}, "sites": [["Y", "4i", 0.0048, 0, 0.2579], ["Y", "4i", 0.3107, 0, 0.3341], ["Te", "4i", 0.3593, 0, 0.8843]], "relaxed_in": "r²SCAN+rVV10", "before_relaxation": {"source": "a calculated one from the Alexandria database", "space_group": "C2/m", "cell": {"a": 14.935, "b": 3.961, "c": 6.398, "beta": 111.59}, "sites": [["Y", "4i", 0.0042, 0, 0.2574], ["Y", "4i", 0.3134, 0, 0.3347], ["Te", "4i", 0.3589, 0, 0.8816]]}}, "notes_on_the_results": {"notes": ["DFT reaches this structure both by itself and after a learned potential has taken the relaxation's first steps. No distortion of lower symmetry was looked for, except any that an order of spins or orbitals brings, so the crystal may be unstable against one.", "Through its 4 Te, Y1 shares a face with 1 Y, edges with 6 Y, and corners with 12 Y (Y–Te–Y 67 to 159°). Through its 4 Te, Y2 shares edges with 6 Y, and corners with 16 Y (Y–Te–Y 67 to 159°).", "Another structure of this formula, one built by analogy with a form of Dy₂Te, in space group Pnma, lies 40 meV per atom below the crystal. That structure has a formation energy of −1.071 eV per atom and 28.8 Å³ per atom, and is listed with 36 atoms in its primitive cell. On its own mesh of k-points, that structure's gap is zero in r²SCAN+rVV10 (a full calculation may find another magnetic order, and a gap that differs by about 1 eV)."]}, "run_times": {"relaxation_and_ground_state": ["The learned potential PET-MAD, first guess at the structure, which DFT may not use (6 atoms): 11 s on 4 vCPUs (Intel Xeon).", "r²SCAN+rVV10 single point, 3 runs (6 atoms): from 18 s (200 k-points, light settings) to 21 s (60 k-points, spin-polarised) on 4 vCPUs (Intel Xeon), summing to 60 s.", "r²SCAN+rVV10 single point, 21 runs (spin-polarised): from 4 s (6 atoms, 192 k-points, light settings) to 2.0 min (24 atoms, 48 k-points, light settings) on 16 vCPUs, summing to 9.6 min.", "r²SCAN+rVV10 relaxation, 3 runs (spin-polarised): from 13 s (6 atoms, 96 k-points, 5 steps) to 35 s (12 atoms, 120 k-points, 5 steps) on 16 vCPUs (Intel Xeon), summing to 71 s.", "r²SCAN+rVV10 single point with band energies (12 atoms, 320 k-points, bands at 232 k-points, spin-polarised): 95 s on 16 vCPUs (Intel Xeon).", "r²SCAN+rVV10 single point with density of states (12 atoms, 54 k-points, 432-point k-mesh for the density of states, spin-polarised): 38 s on 16 vCPUs (Intel Xeon).", "r²SCAN+rVV10+SOC single point with density of states (12 atoms, 54 k-points, 432-point k-mesh for the density of states): 2.6 min on 16 vCPUs (Intel Xeon).", "Together these used 4.3 vCPU-hours."]}}